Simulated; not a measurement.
{"formula": "GdPd3", "space_group": "Pm-3m", "property": "relaxed structure and ground state", "method": {"name": "PBE+D3", "program": "dft", "in_general": "The crystal is relaxed with density functional theory in a plane-wave PAW code, using PBE+D3, with spin. That is PBE, a GGA functional, with the D3(BJ) correction for dispersion forces. DFT starts from a learned potential's guess (PET-MAD or PET-OMat) where that lies near the starting structure, and from the starting structure too where the guess goes far. A few collinear magnetic orders are tried wherever a moment survives, and the relaxation keeps the starting symmetry unless such an order lowers it. All this is at 0 K, for perfectly ordered crystals, without zero-point energy, spin–orbit coupling or a Hubbard U."}, "caution": "Some of these results are doubtful; see the notes after them.", "values": {"volume_Å3_per_atom": 17.05, "density_g_per_cm3": 11.6, "formation_energy_eV_per_atom": -0.866, "band_gap_eV": 0.0, "magnetic_order": "antiferromagnetic", "net_spin_moment_μB_per_formula_unit": 0.0, "largest_atomic_spin_moment_μB": 6.93}, "structure": {"cell": {"a": 4.086}, "sites": [["Gd", "1a", 0, 0, 0], ["Pd", "3c", 0, 0.5, 0.5]], "relaxed_in": "PBE+D3", "starting_structure": "a measured one from the Crystallography Open Database", "before_relaxation": {"space_group": "Pm-3m", "cell": {"a": 4.08}, "sites": [["Gd", "1a", 0, 0, 0], ["Pd", "3c", 0, 0.5, 0.5]]}}, "measured": ["Measured at an unlisted temperature: a = 4.080 Å (Pramana, Journal of Physics 22, 329, 1984; COD 1522422). The relaxed volume is 0.4% larger."], "notes_on_the_results": {"notes": ["Relaxed GdPd₃: space group Pm-3m, 4 atoms in the primitive cell, 17.05 Å³ per atom, 11.60 g/cm³", "Neighbours: Gd has 12 Pd at 2.89 Å [cuboctahedron]. Pd has 4 Gd at 2.89 Å and 8 Pd at 2.89 Å [cuboctahedron].", "Formation energy: −0.866 eV per atom, from hcp Gd (space group P6_3/mmc, antiferromagnetic in PBE+D3, unlike the real metal) and fcc Pd (space group Fm-3m).", "Magnetism: undecided, since the lowest states are too close to rank with confidence. One has a net moment of 7.1 μB per formula unit, and the results here are for another, which is antiferromagnetic, with no net moment. Spins are opposed in all of the Gd–Gd pairs at 4.09 Å and in none at 5.78 Å. The spins form alternating (111) layers, 2.4 Å apart. The moments within atomic spheres, whose radii are about 0.4 of each atom's shortest bond and so grow with it, are Gd ±6.93 μB.", "This is the lowest state found from four collinear starts. On the structure relaxed from parallel spins, rougher runs with fewer k-points give the states these energies in meV per Gd, by the share of Gd–Gd pairs that are opposed: this order (all at 4.09 Å), −3.3; parallel, 0; 2/3 at 4.09 Å, +0.5; 1/3 at 4.09 Å, +1.4. With the full k-points, and relaxed only where that promised a gain, this state lies 2.8 meV per Gd below parallel spins. Relaxing this order promised next to no gain, so its structure is the one to which the parallel start relaxed.", "Band gap (PBE+D3): none, so it is a metal. The density of states at the Fermi level, averaged over about 0.1 eV, is 0.38 per eV per atom."]}, "run_times": {"this_calculation": ["PBE+D3 single point, 7 runs (spin-polarised): from 3 s (4 atoms, 128 k-points) to 38 s (8 atoms, 12×12×12 k-mesh) on 4 vCPUs (AMD EPYC), summing to 67 s.", "PBE+D3 relaxation (4 atoms, 9×9×9 k-mesh, spin-polarised, 5 steps): 6 s on 4 vCPUs (AMD EPYC).", "PBE+D3 relaxation (4 atoms, 3,456 k-points, spin-polarised, 4 steps): 4 s on 16 vCPUs (AMD EPYC).", "PBE+D3 single point with band energies (8 atoms, 12×12×12 k-mesh, bands at 72 k-points, spin-polarised): 26 s on 4 vCPUs (AMD EPYC).", "s-dftd3, D3 dispersion energies at several volumes (4 atoms): 1 s on 4 vCPUs (AMD EPYC).", "Together these used 7.7 vCPU-minutes."]}}